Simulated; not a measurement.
{"formula": "SrMg3SiN4", "space_group": "I4_1/a", "property": "point defect", "of": {"defect": "Eu on Sr's site"}, "method": {"name": "HSE06 supercell at one k-point, with the atoms held where r²SCAN left them after a search in PBEsol, and corrected for its size", "program": "VASP 6.6.1, with our DFT code for the band gap and the permittivities, and pydefect 0.10.1 for the correction", "known_error": "Levels of a 4f shell weren't checked against measurement, but in r²SCAN Eu's lay 1.1 and 2.9 eV nearer the valence band, in two crystals, than an empirical model of spectra puts them."}, "notes": ["Charges from +1 to −3 were calculated, in a supercell of 72 atoms whose images lie 10.6 Å apart. There, at one mean-value k-point, away from Γ, VASP relaxed 17 defect structures with PBEsol, and then, with r²SCAN, the best at each charge that the defect held. A relaxation stops, often at its first step in the second functional, once it is predicted to gain under 4 meV more in the first or 8 meV in the second, and that gain is counted. One that runs out of steps may have up to 50 meV left. The size correction (after Kumagai and Oba) uses a static permittivity of 16.7 to 17.1 by axis.", "VASP then ran HSE06 on four of the defect's structures and on the perfect cell, with the atoms held. Those are the states that were stable in r²SCAN or might become so, with any other spin that lay lowest in PBEsol but that neither of the two could hold, and the hybrid hasn't tested any other charge. The valence-band top is the perfect cell's highest level, moved by r²SCAN's step from its k-point to the true top, and the gap of 3.8 eV is HSE06's by our DFT code.", "Where Eu has a partly filled d or f shell, its levels are less sure, since its structures and spins come from semilocal functionals, and a hybrid too can misplace such a shell. Spin–orbit coupling is left out, though it is strong in the f shell of Eu.", "Each charge's spin was set by Hund's rule. Only the nearest neighbours are listed, so longer bonds may be left out.", "The remaining notes are on the crystal's structure and ground state.", "The gap in r²SCAN is typically 20 to 30% too narrow, by our tests."], "caution": "Some of these results are doubtful; see the notes after them.", "values": {"host_band_gap_eV": 3.76, "stable_charges": [1, 0, -1], "transition_levels": [{"charges": "+1/0", "above_valence_band_eV": 1.13, "below_conduction_band_eV": 2.64}, {"charges": "0/-1", "above_valence_band_eV": 3.74, "below_conduction_band_eV": 0.02}]}, "structure": {"origin_choice": 2, "cell": {"a": 11.519, "c": 13.543}, "sites": [["Sr", "16f", 0.2393, 0.0113, 0.3248], ["Mg", "16f", 0.0032, 0.3898, 0.8204], ["Mg", "16f", 0.0213, 0.4104, 0.5604], ["Mg", "16f", 0.0264, 0.4044, 0.0621], ["Si", "16f", 0.0358, 0.427, 0.3064], ["N", "16f", 0.0436, 0.096, 0.4171], ["N", "16f", 0.0531, 0.0767, 0.2001], ["N", "16f", 0.0804, 0.0749, 0.6856], ["N", "16f", 0.0934, 0.086, 0.9485]], "relaxed_in": "r²SCAN", "starting_structure": "a measured one from the Crystallography Open Database"}, "ground_state": {"method": "r²SCAN", "program": "our DFT code", "energy_above_hull_meV_per_atom": 0, "magnetic_order": "none"}, "notes_on_the_results": {"notes": ["As the Fermi level rises through the gap, the defect's charge goes from +1 to 0, then −1. (+1/0) lies 1.13 eV above the valence-band top and 2.64 eV below the conduction-band bottom. (0/−1) lies 3.74 eV above the valence-band top and 0.02 eV below the conduction-band bottom.", "Counting from the valence-band top, the study from r²SCAN's energies, in the same gap, has (+1/0) at 1.47 eV; (0/−1) at 3.75 eV.", "At a charge of +1, with six unpaired electrons and 96% of the atoms' spin on one Eu, it has 7 N at 2.57 to 3.00 Å, 2 Si at 3.18 to 3.22 Å and 1 Mg at 3.19 Å, where Sr had 7 N at 2.64 to 2.97 Å, 1 Mg at 3.17 Å and 2 Si at 3.21 Å. At a charge of 0, with seven unpaired electrons and 99% of the atoms' spin on one Eu, it has 7 N at 2.63 to 3.08 Å, 4 Mg at 3.16 to 3.21 Å and 2 Si at 3.21 to 3.25 Å, where Sr had 7 N at 2.64 to 2.97 Å, 4 Mg at 3.17 to 3.27 Å and 2 Si at 3.21 Å. At a charge of −1, with eight unpaired electrons and 94% of the atoms' spin on one Eu, it has 7 N at 2.57 to 3.08 Å, 1 Mg at 3.18 Å and 2 Si at 3.22 to 3.27 Å, where Sr had 7 N at 2.64 to 2.97 Å, 1 Mg at 3.17 Å and 2 Si at 3.21 Å.", "The level (0/−1) lies so near the conduction-band bottom that the charge −1 may not be stable. HSE06 often makes so wide a gap too narrow, by a few tenths of an eV or, in the widest, by over 2 eV, so levels may lie further from one edge or both than is given, and one just inside the true gap may be missed."]}, "run_times": {"this_property": ["Our DFT code, r²SCAN single point (72 atoms, 16 k-points): 28 s on 4 vCPUs (Intel Xeon 6975P-C).", "Our DFT code, HSE06 single point with band energies (72 atoms, 2×2×2 k-mesh, bands at 2 k-points): 3.5 min on 32 vCPUs (AMD EPYC).", "Our DFT code, r²SCAN single point with band energies (72 atoms, 3×3×3 k-mesh, bands at 4 k-points): 13 s on 16 vCPUs (AMD EPYC).", "Our DFT code, r²SCAN DFPT Γ-point phonons, permittivity and Born charges with their ground state (72 atoms, 16 k-points, further k-points of its own for the field's response): 5.7 min on 16 vCPUs (AMD EPYC).", "pydefect, finite-size charge corrections, 22 runs: 2 to 3 s each on 4 vCPUs (AMD EPYC), summing to 51 s.", "Its runs, timed or not, include those on the perfect crystal, and the semilocal search for the defect's structures."]}}